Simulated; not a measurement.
{"formula": "Mg2Ti3O8", "space_group": "C2/m", "property": "large polarons", "method": {"name": "r²SCAN, by Fröhlich's model and Feynman's solution of it, from the band masses, the Born charges and the vibrations at Γ", "program": "dft", "known_error": "In our tests on six simple semiconductors and halides, the electrons' coupling lay within 20% of the value that follows from measurements in five (listed by Devreese, arXiv:cond-mat/0004497) and was half of it in CuCl (whose measured phonon we took from memory), and holes, edges of d or f bands and compounds of Pb, Bi or Po weren't tested."}, "notes": ["Masses are in electron masses, at the polar phonons' energy from each band edge, and α is the Fröhlich coupling. The model leaves out short-range forces, which can trap a carrier whatever its α.", "Here k is in the reciprocal vectors of the cell that is given.", "The remaining notes are on the crystal's structure and ground state.", "The gap in r²SCAN is typically 20 to 30% too narrow, by our tests."], "caution": "Some of these results are doubtful; see the notes after them.", "structure": {"cell": {"a": 10.329, "b": 5.924, "c": 4.931, "beta": 110.89}, "sites": [["Mg", "4i", 0.2763, 0, 0.8487], ["Ti", "2a", 0, 0, 0], ["Ti", "4h", 0, 0.267, 0.5], ["O", "4i", 0.1077, 0, 0.4168], ["O", "4i", 0.3946, 0, 0.5806], ["O", "8j", 0.1152, 0.2255, 0.9042]], "relaxed_in": "r²SCAN", "starting_structure": "a calculated one from the Alexandria database"}, "values": {"electron_frohlich_coupling": 3.44, "electron_polaron_binding_meV": 291, "electron_polaron_mass_m_e": 4.0, "hole_frohlich_coupling": null, "hole_polaron_binding_meV": null, "hole_polaron_mass_m_e": null, "mean_longitudinal_polar_phonon_meV": 82}, "ground_state": {"method": "r²SCAN", "program": "dft", "energy_above_hull_meV_per_atom": 62, "magnetic_order": "none"}, "notes_on_the_results": {"notes": ["ε∞ is 4.60 and ε₀ is 39.2, and 1/ε∞ − 1/ε₀, as a mean over directions, is 0.191. The longitudinal polar modes that screen most lie between 56 and 96 meV.", "Electrons, at the zone-boundary point k = (0, 0, 0.5): the conductivity mass is 1.7, and α uses ⟨√m⟩² = 1.9. Summed over the polar modes, α is 3.44, and with a mean phonon of 81 meV the length √(ħ/2mω) is 5.0 Å. The polaron is bound by 291 meV, and its mass is 4.0. By direction and band, the masses run from about 1.1 to 4.5 or more, so one mass stands for them only roughly. So heavy a carrier, with so short a length, may really be a small polaron, which this model doesn't describe. Another valley at a point near k = (0.21, 0, 0.03), 0.08 eV further from the gap, is left out.", "Holes, at a point near k = (0, 0.49, 0): the conductivity mass is 1.5, and α uses ⟨√m⟩² = 1.7. Summed over the polar modes, α is 3.24, and with a mean phonon of 82 meV the length √(ħ/2mω) is 5.1 Å. The polaron is bound by 279 meV, and its mass is 3.7. With the band's anisotropy, the coupling is taken to add to the polaron's mass as α = 3.80 would in a round band. By direction and band, the masses run from about 0.86 to 3.7 or more, so one mass stands for them only roughly. So heavy a carrier, with so short a length, may really be a small polaron, which this model doesn't describe. None of these numbers for the holes counts as a value, since in r²SCAN another valley at a point near k = (0.25, 0, −0.37), or a flat stretch of the band, lies within 0.05 eV of their edge, and the model leaves that out.", "The remaining notes are on the crystal's structure and ground state.", "Another structure of this formula, one from the Materials Project in space group P6_3mc, lies 14 meV per atom below the crystal."]}, "run_times": {"this_property": ["r²SCAN DFPT Γ-point phonons, permittivity and Born charges with their ground state (13 atoms, 72 k-points, further k-points of its own for the field's response): 22 s on 16 vCPUs (AMD EPYC).", "r²SCAN single point with band energies, 2 runs (13 atoms, 72 k-points): 7 s (bands at 197 k-points) and 8 s (bands at 105 k-points) on 16 vCPUs (AMD EPYC).", "r²SCAN single point with band energies, 7 runs (13 atoms, 72 k-points): from 7 s to 10 s (both of those: bands at 17 k-points) on 4 vCPUs (AMD EPYC), summing to 62 s.", "Together these used 14 vCPU-minutes."]}}